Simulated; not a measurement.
{"formula": "MnTiS4", "space_group": "P2/m", "property": "altermagnetism and spin splitting", "method": {"name": "r²SCAN+rVV10", "program": "dft", "known_error": "Its classing of a given order agreed with a second analysis for all 137 antiferromagnets in our tests, so it is as sure as the calculated order and structure."}, "notes": ["The remaining notes are on the crystal's structure and ground state.", "r²SCAN+rVV10 can choose the wrong magnetic order, or give one to a crystal that really has none."], "caution": "The crystal's structure or ground state is in some doubt; see the notes after the results.", "values": {"is_altermagnet": false, "largest_spin_moment_within_a_sphere_μB": 2.92}, "structure": {"cell": {"a": 5.798, "b": 3.379, "c": 5.728, "beta": 90.51}, "sites": [["Mn", "1a", 0, 0, 0], ["Ti", "1e", 0.5, 0.5, 0], ["S", "2m", 0.3246, 0, 0.7556], ["S", "2n", 0.1581, 0.5, 0.2361]], "relaxed_in": "r²SCAN+rVV10", "starting_structure": "a calculated one from the Alexandria database"}, "ground_state": {"method": "r²SCAN+rVV10", "program": "dft", "energy_above_hull_meV_per_atom": 26, "magnetic_order": "antiferromagnetic"}, "notes_on_the_results": {"notes": ["In the calculated order, spins are parallel out to 3.38 Å, and opposed in all of the Mn–Mn pairs at 5.73 Å and in all at 5.80 Å. The real crystal's pattern can be another.", "It isn't an altermagnet, since a translation takes one spin's atoms to the other's, which makes the two spins' bands the same at every k-point. None of the orders that were searched is one.", "The remaining notes are on the crystal's structure and ground state.", "Calculated moments can open a gap as narrow as this crystal's in one that is really a metal, as r²SCAN's do in TaSe₂, though a real gap may also be wider."]}}